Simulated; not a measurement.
{"material": "amorphous SiO₂/largely crystalline HfO₂ with an oxide layer of W, at 3.6×10¹⁴ cations/cm²", "family": "thinner and thicker dipole layers between amorphous silica and largely crystalline hafnia", "design": {"dopant": "W", "codopant": null, "share": 50, "cations": 4}, "added_cations_1e14_per_cm2": {"W": 3.63}, "method": "Learned potentials made this structure. NEP89 quenched the two films, and PET-MAD relaxed them, and then, with every mass set to 25 u, melted the middle of the stack at 5000 K, held it at 3200 K for 4.5 ps, cooled it to 1400 K in 9 ps and then to 100 K, and relaxed it. r²SCAN at 500 eV (PAW, Γ point, dipole correction) then relaxed it for up to 12 steps, towards 0.12 eV/Å. Atoms tagged 0 stayed where the potentials put them, and those tagged 2 moved as one body. The undoped stacks' and crystalline oxides' values were calculated beforehand in the DFT code, with the same PAW files. A threshold shift is the vacuum step of a blank, which is the same stack with a layer of HfO₂, less this stack's. The blank's layer has as many cations as this one. What HSE06 adds to the blank is taken from a blank with eight. No cell was tested for whether bonds still join the silica to the hafnia.", "check_against_measurements": "At this dose the method failed its check. With La, Al and Y, mean shifts from the blank were 0.165 V off, where predicting no shift gives 0.166, though the three came out in the measured order. From the stack with no layer, which wasn't the check's zero, they were 0.05 V off. The measured values were interpolated or scaled from other doses, and the other elements and quantities are unchecked at this one. No measured shift was compared for W.", "limits": "There is no silicon channel, gate metal or fixed charge, and the layer was put at the interface by hand. The potentials have no explicit long-range electrostatics. PET-MAD's energies favour large dipoles more than r²SCAN's do, so it probably exaggerates differences between layers. The slab's free faces can set its gap. The melt's height is fixed by an assumed volume for each oxide, which the added thickness mostly repeats.", "note": "This is one small glass. Its step scatters from glass to glass by 0.6 to 1.2 V, depending on the layer, so only the mean of many is a prediction. A state's shares are as the DFT code divides it among the atoms, and another division would give other shares.", "zero_of_the_shifts": "The blank only adds HfO₂ to HfO₂, which should shift nothing, yet its vacuum step lies 0.21 ± 0.05 V from that of the stack with no layer, for an unknown cause. So the zero of these shifts is unsure by about that much, and those from the blank were mostly more negative than the measured ones. This layer's mean shift is negative from the blank and positive from the stack with no layer, so the calculation doesn't show which way it moves a threshold.", "threshold_shift_of_all_cells_V": {"mean": -0.189, "standard_error": 0.075, "cells": 126, "mean_from_the_stack_with_no_layer": 0.023}, "r2SCAN": {"vacuum_step_hafnia_less_silica_eV": -1.221, "slab_gap_eV": 3.218, "highest_filled_state_shares": {"O": 0.95, "Si": 0.05, "Hf": 0.0, "W": 0.0}, "lowest_empty_state_shares": {"O": 0.38, "Si": 0.01, "Hf": 0.03, "W": 0.57}, "threshold_shift_V": -0.029, "largest_force_left_eV_per_angstrom": 1.628, "dopants": {"W": {"effective_coordination_number": 4.32, "oxygen_bond_angstrom": 1.828, "share_of_its_oxygens_on_Si": 0.29, "share_of_its_oxygens_on_Hf": 0.41}}, "Si_O_Si_bridges": 45, "oxygens_on_one_Si": 6, "O_O_bonds": 0}, "structure_from_the_learned_potentials": {"cell_angstrom": [10.5, 10.5, 28.0], "elements": "O O Si O O O O O O Si Si Si Si O O Si O Si O O O Si Si O O Si O O Si O O O O Si O Si Si O O Si O O O O O O O O Si O O O Si O O O O Si Si Si Si O Si Si O O O O O Si O O Hf O O Hf O Hf Hf O O O Hf Hf O O Hf O Hf O Hf O O O Hf O Hf O O O O O Hf O O O O O O O O O O O O O O O O Hf O O Hf Hf O O O Hf O O Hf Hf O O O Hf O O Hf Hf O Hf Hf Hf O O W O O W O W O O W O O O O O", "tags": "1100100101001000111011101110101010011110011010010110010101100001001110102121212121212111222222121111122122221112111121111112112222112222122121221111111111111111", "positions_angstrom": [[6.849, 6.5, 11.047], [4.263, 8.458, 9.612], [0.344, 5.976, 5.943], [9.718, 9.804, 5.131], [4.29, 2.389, 10.018], [4.152, 6.838, 7.629], [7.251, 0.693, 5.015], [8.713, 4.529, 10.924], [0.529, 8.757, 7.25], [6.841, 9.876, 11.181], [0.458, 9.596, 8.622], [3.5, 6.407, 6.202], [3.669, 5.487, 10.859], [6.832, 5.11, 6.493], [0.654, 3.058, 7.674], [5.507, 4.121, 6.361], [6.883, 10.287, 9.572], [9.215, 8.008, 12.066], [7.887, 5.762, 8.811], [6.113, 8.684, 7.635], [1.652, 2.221, 10.116], [5.377, 3.451, 9.45], [8.197, 5.946, 10.382], [4.323, 5.068, 5.746], [0.135, 8.553, 12.532], [1.022, 9.618, 11.724], [4.334, 6.486, 11.94], [5.189, 3.599, 7.869], [0.484, 2.094, 8.995], [5.562, 2.706, 5.489], [2.605, 6.468, 10.128], [8.28, 10.356, 7.219], [8.788, 0.047, 14.015], [6.818, 10.139, 7.902], [4.544, 0.043, 5.099], [2.732, 0.913, 13.533], [2.99, 2.633, 10.964], [5.701, 8.805, 11.578], [0.125, 9.902, 10.321], [5.759, 1.071, 5.652], [3.595, 9.379, 7.25], [0.724, 2.936, 16.633], [6.884, 2.984, 9.882], [9.48, 6.137, 6.872], [2.492, 1.701, 14.923], [8.721, 3.647, 7.223], [3.735, 7.748, 5.24], [1.753, 8.68, 9.065], [0.486, 8.895, 5.616], [9.521, 2.333, 9.659], [9.366, 6.987, 10.805], [1.92, 6.02, 6.42], [4.563, 8.34, 8.054], [8.331, 0.344, 17.351], [1.916, 9.595, 5.171], [4.927, 4.904, 10.015], [0.292, 7.362, 5.046], [2.76, 8.085, 10.119], [5.758, 7.235, 11.982], [8.717, 0.44, 5.747], [3.476, 9.358, 5.621], [0.119, 4.393, 5.464], [10.071, 3.192, 6.458], [8.364, 2.99, 10.596], [9.642, 1.796, 5.746], [0.574, 0.648, 8.246], [2.465, 8.903, 11.475], [3.3, 1.815, 12.319], [8.337, 2.918, 17.204], [8.234, 5.179, 7.36], [8.243, 9.182, 11.56], [5.866, 0.78, 7.249], [6.52, 5.855, 21.458], [10.112, 5.681, 19.277], [4.771, 6.968, 21.167], [6.314, 6.64, 17.765], [6.518, 4.482, 22.93], [4.619, 3.953, 18.775], [1.272, 3.191, 22.558], [1.357, 5.575, 17.314], [3.022, 4.482, 22.929], [6.472, 0.393, 19.295], [8.271, 8.442, 22.554], [2.729, 1.656, 16.922], [1.273, 9.697, 20.971], [10.035, 3.109, 19.112], [8.214, 4.23, 18.853], [2.716, 3.047, 18.551], [3.019, 5.855, 21.455], [3.02, 9.732, 22.93], [10.021, 0.608, 21.454], [10.02, 4.485, 22.931], [3.021, 2.041, 22.985], [6.521, 7.291, 22.983], [1.321, 9.498, 18.775], [1.272, 4.446, 20.974], [10.107, 6.804, 17.402], [4.754, 8.03, 17.352], [4.633, 5.433, 17.435], [4.66, 2.415, 17.181], [1.069, 4.094, 13.963], [8.269, 4.446, 20.975], [8.271, 3.191, 22.557], [6.367, 9.069, 15.078], [10.021, 2.043, 22.982], [3.02, 7.291, 22.98], [4.771, 1.72, 21.167], [10.021, 7.294, 22.982], [8.766, 7.927, 16.109], [8.219, 5.869, 17.71], [9.138, 2.736, 14.437], [8.269, 9.696, 20.97], [6.696, 8.285, 18.886], [9.981, 0.36, 19.387], [5.54, 10.364, 17.011], [1.057, 0.53, 17.431], [8.27, 6.971, 21.166], [2.963, 5.555, 19.344], [9.863, 8.386, 18.736], [6.582, 1.617, 17.286], [3.11, 0.329, 19.197], [6.47, 3.055, 18.833], [9.872, 1.619, 17.763], [6.52, 0.606, 21.457], [1.392, 0.268, 12.831], [6.398, 5.468, 19.381], [10.02, 9.734, 22.923], [1.272, 8.442, 22.554], [4.77, 9.693, 20.973], [1.272, 1.723, 21.167], [8.239, 9.56, 18.911], [1.206, 4.335, 18.895], [4.772, 4.444, 20.972], [6.521, 2.041, 22.983], [6.521, 9.732, 22.929], [4.771, 8.439, 22.556], [9.817, 5.403, 15.661], [8.27, 1.722, 21.166], [3.02, 0.606, 21.458], [2.989, 6.881, 17.695], [1.27, 6.971, 21.165], [4.765, 9.591, 18.802], [10.02, 5.857, 21.458], [4.772, 3.19, 22.556], [3.024, 8.298, 19.133], [2.858, 4.196, 11.38], [7.467, 7.624, 14.833], [3.925, 10.31, 14.019], [1.331, 8.059, 17.274], [10.403, 3.805, 15.162], [6.662, 0.566, 12.314], [4.444, 9.339, 15.521], [8.439, 2.279, 12.033], [6.212, 7.11, 13.487], [7.823, 1.383, 13.612], [3.201, 10.155, 16.572], [8.693, 7.307, 13.444], [3.641, 7.834, 15.232], [6.766, 1.681, 15.052], [6.713, 6.317, 15.755]]}, "structure_after_r2SCAN": {"cell_angstrom": [10.5, 10.5, 28.0], "elements": "O O Si O O O O O O Si Si Si Si O O Si O Si O O O Si Si O O Si O O Si O O O O Si O Si Si O O Si O O O O O O O O Si O O O Si O O O O Si Si Si Si O Si Si O O O O O Si O O Hf O O Hf O Hf Hf O O O Hf Hf O O Hf O Hf O Hf O O O Hf O Hf O O O O O Hf O O O O O O O O O O O O O O O O Hf O O Hf Hf O O O Hf O O Hf Hf O O O Hf O O Hf Hf O Hf Hf Hf O O W O O W O W O O W O O O O O", "tags": "1100100101001000111011101110101010011110011010010110010101100001001110102121212121212111222222121111122122221112111121111112112222112222122121221111111111111111", "positions_angstrom": [[6.542, 6.554, 10.544], [4.261, 8.435, 9.627], [0.344, 5.976, 5.943], [9.718, 9.804, 5.131], [4.076, 2.406, 10.057], [4.152, 6.838, 7.629], [7.251, 0.693, 5.015], [8.422, 4.489, 10.961], [0.529, 8.757, 7.25], [6.67, 9.881, 11.162], [0.458, 9.596, 8.622], [3.5, 6.407, 6.202], [3.411, 5.532, 10.688], [6.832, 5.11, 6.493], [0.654, 3.058, 7.674], [5.507, 4.121, 6.361], [6.783, 10.266, 9.558], [8.914, 8.113, 12.289], [8.024, 5.771, 8.809], [6.113, 8.684, 7.635], [1.446, 2.245, 10.138], [5.203, 3.416, 9.451], [8.019, 5.935, 10.392], [4.323, 5.068, 5.746], [-0.094, 8.558, 12.625], [0.747, 9.453, 11.601], [4.069, 6.586, 11.734], [5.189, 3.599, 7.869], [0.351, 2.096, 8.973], [5.562, 2.706, 5.489], [2.436, 6.54, 9.867], [8.28, 10.356, 7.219], [8.29, 0.123, 14.123], [6.818, 10.139, 7.902], [4.544, 0.043, 5.099], [2.183, 0.924, 13.339], [2.752, 2.707, 10.965], [5.621, 8.746, 11.679], [-0.138, 9.544, 10.169], [5.759, 1.071, 5.652], [3.595, 9.379, 7.25], [-0.21, 2.542, 16.481], [6.69, 2.923, 9.895], [9.48, 6.137, 6.872], [1.686, 1.49, 14.75], [8.721, 3.647, 7.223], [3.735, 7.748, 5.24], [1.922, 9.044, 9.054], [0.486, 8.895, 5.616], [9.359, 2.339, 9.609], [9.023, 6.933, 11.183], [1.92, 6.02, 6.42], [4.563, 8.34, 8.054], [7.282, -0.078, 16.957], [1.916, 9.595, 5.171], [4.693, 4.862, 9.962], [0.292, 7.362, 5.046], [2.705, 8.139, 10.059], [5.583, 7.128, 11.706], [8.717, 0.44, 5.747], [3.476, 9.358, 5.621], [0.119, 4.393, 5.464], [10.071, 3.192, 6.458], [8.18, 2.941, 10.586], [9.642, 1.796, 5.746], [0.574, 0.648, 8.246], [2.188, 8.715, 11.464], [2.936, 1.98, 12.39], [7.307, 2.479, 16.897], [8.234, 5.179, 7.36], [8.109, 9.322, 11.607], [5.866, 0.78, 7.249], [5.447, 5.38, 21.041], [9.107, 5.197, 18.873], [3.698, 6.494, 20.75], [5.279, 6.21, 17.355], [5.445, 4.008, 22.513], [3.627, 3.52, 18.403], [0.199, 2.717, 22.141], [0.258, 5.014, 16.806], [1.949, 4.008, 22.512], [5.443, -0.089, 18.886], [7.198, 7.967, 22.136], [1.743, 1.178, 16.74], [0.2, 9.222, 20.554], [8.979, 2.611, 18.793], [7.158, 3.739, 18.494], [1.755, 2.576, 18.352], [1.946, 5.38, 21.038], [1.947, 9.258, 22.513], [8.948, 0.134, 21.037], [8.948, 4.01, 22.513], [1.948, 1.567, 22.567], [5.448, 6.817, 22.566], [0.273, 9.023, 18.39], [0.199, 3.972, 20.557], [9.012, 6.408, 17.194], [3.685, 7.586, 16.838], [3.591, 5.01, 17.041], [3.662, 1.998, 16.869], [0.498, 4.193, 13.992], [7.196, 3.972, 20.558], [7.198, 2.716, 22.14], [5.455, 8.655, 14.582], [8.948, 1.569, 22.565], [1.947, 6.816, 22.563], [3.698, 1.245, 20.75], [8.948, 6.82, 22.564], [7.463, 7.722, 16.387], [7.164, 5.369, 17.367], [8.54, 2.79, 14.394], [7.196, 9.222, 20.553], [5.551, 7.828, 18.549], [8.887, -0.098, 18.96], [4.565, 9.929, 16.588], [0.011, 0.033, 17.045], [7.197, 6.496, 20.749], [1.838, 5.131, 18.901], [8.902, 7.93, 18.569], [5.582, 1.22, 16.916], [2.07, -0.109, 18.721], [5.445, 2.573, 18.523], [8.84, 1.167, 17.36], [5.447, 0.131, 21.04], [1.007, 0.341, 12.376], [5.314, 4.998, 18.966], [8.947, 9.26, 22.506], [0.199, 7.967, 22.137], [3.697, 9.218, 20.556], [0.199, 1.248, 20.75], [7.188, 9.055, 18.432], [0.158, 3.784, 18.484], [3.699, 3.97, 20.555], [5.448, 1.567, 22.566], [5.448, 9.258, 22.512], [3.698, 7.964, 22.139], [8.842, 5.441, 15.319], [7.197, 1.248, 20.749], [1.947, 0.131, 21.041], [1.967, 6.424, 17.312], [0.197, 6.497, 20.748], [3.762, 9.131, 18.37], [8.947, 5.382, 21.041], [3.699, 2.716, 22.139], [2.021, 7.852, 18.7], [2.573, 4.293, 11.267], [6.677, 7.353, 14.679], [3.271, 10.229, 13.747], [0.262, 7.548, 16.922], [9.772, 3.929, 15.123], [6.3, 0.62, 12.16], [3.476, 8.991, 15.104], [8.238, 2.171, 11.984], [6.218, 6.512, 13.048], [7.359, 1.415, 13.54], [2.159, 9.677, 16.12], [8.277, 7.738, 13.735], [2.74, 7.551, 14.513], [6.052, 1.575, 14.774], [5.726, 5.998, 15.377]]}, "run_times": ["melt and quench of 2 cells with the learned potential PET-MAD, 64 runs (160 atoms): 2,167 to 4,503 s each on 4 vCPUs (AMD EPYC, Intel Xeon).", "r²SCAN relaxation, 128 runs (160 atoms): 120 to 863 s each on 16 vCPUs (AMD EPYC, Intel Xeon).", "HSE06 single point, 4 runs (160 atoms): 440 to 1,287 s each on 16 vCPUs (AMD EPYC, Intel Xeon)."]}